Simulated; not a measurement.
{"formula": "Pt12Si5", "space_group": "I4/m", "property": "lattice thermal conductivity", "of": {"temperature_K": 300}, "method": {"name": "harmonic phonons by finite displacements in r²SCAN", "program": "Our DFT code for the forces and phonopy 4.13 for the interpolation, with our own scripts for the force constants and sums", "known_error": "In our tests of r²SCAN, 11 of 136 crystals with a measured structure had an imaginary mode, and in 7 crystals whose lowest mode was at 20i to 73i cm⁻¹, VASP's lay within 9 cm⁻¹ of it."}, "notes": ["The electrons are smeared by 0.15 eV, which weakens any anomaly that comes from the Fermi surface.", "In a metal an imaginary mode can depend on the functional: in our test on a compound without moments, one of about 70i cm⁻¹ in r²SCAN was a real 75 in PBEsol.", "The k-points can move a metal's low modes far: in our tests a denser mesh raised one by half in one metal, and made a large imaginary one real in another.", "Wavevectors q are in the reciprocal axes of the conventional cell.", "The values leave out spin–orbit coupling.", "The remaining notes are on the crystal's structure and ground state.", "A real form can lie above another if it is made at high pressure or temperature. DFT can also misrank two forms, as r²SCAN puts rutile above anatase, and hcp Co above bcc."], "caution": "Some of these results are doubtful; see the notes after them.", "structure": {"cell": {"a": 9.53, "c": 5.527}, "sites": [["Pt", "8h", 0.0552, 0.3674, 0], ["Pt", "16i", 0.1217, 0.8255, 0.2499], ["Si", "2a", 0, 0, 0], ["Si", "8h", 0.1967, 0.5768, 0]], "relaxed_in": "r²SCAN", "starting_structure": "a calculated one from the Materials Project"}, "values": {"conductivity_W_per_m_K": null}, "ground_state": {"method": "r²SCAN", "program": "our DFT code", "energy_above_hull_meV_per_atom": 122, "magnetic_order": "none"}, "notes_on_the_results": {"notes": ["No conductivity was calculated, since the Boltzmann equation needs every phonon to be real.", "The imaginary modes weren't calculated again with more k-points, although too few can make one where the bands are steep.", "There are imaginary modes at 4 of the 4 wavevectors that were calculated. The lowest calculated mode is 64i cm⁻¹ at q = (1/2, 1/2, 0). It has 95% of its kinetic energy on Pt, and moves the atoms mostly along c. Pt moves furthest. So the crystal, as calculated, would distort at 0 K, unless zero-point motion prevents it. Heat can make such a structure stable, which harmonic phonons can't show.", "The remaining notes are on the crystal's structure and ground state.", "Another structure of this formula, one from the Materials Project in space group P4/n, lies 30 meV per atom below the crystal."]}, "run_times": {"this_property": ["Our DFT code, r²SCAN single point (17 atoms, 192 k-points): 29 s on 4 vCPUs (AMD EPYC).", "Our DFT code, r²SCAN single point, 68 runs: from 18 s (17 atoms, 192 k-points) to 2.4 min (34 atoms, 96 k-points) on 16 vCPUs (AMD EPYC), summing to 75 min.", "phonopy, phonon spectrum and thermal properties from given force constants (17 atoms): 4 s on 4 vCPUs (Intel Xeon).", "phonopy, phonon density of states from given force constants (17 atoms): 3 s on 4 vCPUs (Intel Xeon).", "Together these used 20 vCPU-hours."]}}